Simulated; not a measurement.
{"formula": "Tl2GaCrF6", "space_group": "Pmmn", "property": "relaxed structure and formation energy", "method": {"name": "r²SCAN+U (U = 1 eV on Cr)", "program": "our DFT code", "known_error": "On oxides and halides with a U in our tests, it missed measured formation enthalpies by 0.03 eV per atom and volumes by 1% on average. Its competing phases and elements may have used any of our builds. Put on one zero, their energies agreed within 0.13 meV per atom in nine of ten, but about one magnetic run in fifty ended in another state."}, "notes": ["A learned potential took the relaxation's first steps, and DFT finished it. No distortion of lower symmetry was looked for, except any that an order of spins or orbitals brings, so the crystal may be unstable against one.", "The values with spin–orbit coupling rest on a further run, with no atom moved and the spins started along c. All the others leave it out. In our tests on six compounds, our DFT code and VASP differed by 0.01 eV per atom on average in the coupling's effect on the formation energy.", "The hull is built from a list of measured and predicted phases of these elements, in the same method. Most of those were relaxed by a learned potential and then loosely by DFT, which in a few left the potential's cell as it was.", "The energies of the metals with a U, and of O₂, F₂ and Cl₂, each have a shift that is fitted to measured formation enthalpies.", "In our tests on fluorides of Cr and Co, the method favoured the metal's higher valence by about 0.2 eV per metal atom, which bears on the energy above the hull.", "A label such as F1 counts that element's sites, in the structure's order.", "The formation energy is relative to hcp Tl, α-Ga, Cr's fitted energy and F₂'s fitted energy.", "Our list of phases has no other structure of this formula, so none was compared.", "In our tests on five chlorides and bromides, the gap in r²SCAN with a U was up to 1.5 eV too narrow. We have tested no fluoride, whose gap may be several eV too narrow.", "With spin–orbit coupling a gap in r²SCAN+U is usually too narrow, so it needn't be nearer the real one than the gap without.", "r²SCAN+U can choose the wrong magnetic order, or give one to a crystal that really has none."], "caution": "Some of these results are doubtful; see the notes after them.", "structure": {"origin_choice": 2, "cell": {"a": 5.844, "b": 8.513, "c": 6.888}, "sites": [["Tl", "4e", 0.25, 0.0059, 0.2219], ["Ga", "2a", 0.25, 0.25, 0.7378], ["Cr", "2b", 0.25, 0.75, 0.6648], ["F", "4e", 0.25, 0.5252, 0.653], ["F", "4f", 0.5199, 0.25, 0.143], ["F", "4f", 0.5049, 0.25, 0.5284]], "relaxed_in": "r²SCAN+U (U = 1 eV on Cr)", "before_relaxation": {"source": "a calculated one from the Alexandria database", "space_group": "Pmmn", "origin_choice": 2, "cell": {"a": 6.275, "b": 8.882, "c": 6.287}, "sites": [["Tl", "4e", 0.25, 0.0003, 0.2493], ["Ga", "2a", 0.25, 0.25, 0.7514], ["Cr", "2b", 0.25, 0.75, 0.7455], ["F", "4e", 0.25, 0.5294, 0.7446], ["F", "4f", 0.5292, 0.25, 0.0345], ["F", "4f", 0.5289, 0.25, 0.4751]]}}, "values": {"formation_energy_eV_per_atom": -2.352, "energy_above_hull_meV_per_atom": 79, "band_gap_eV": 2.84, "gap_is_direct": false, "least_direct_gap_eV": 3.0, "density_g_per_cm3": 6.25, "volume_Å3_per_atom": 17.13, "magnetic_order": "ferromagnetic", "kind_of_order_is_decided_in_this_method": false, "net_moment_μB_per_formula_unit": 3.0, "formation_energy_with_spin_orbit_eV_per_atom": -2.313, "band_gap_with_spin_orbit_eV": 2.69, "dimensions_of_bonding": 2, "is_polar": false, "nearest_neighbours_Å": {"Cr–F": 1.89, "Ga–F": 2.07, "Tl–F": 2.66}, "neighbours": {"Tl": "7 F at 2.66 to 3.12 Å [2 more F at 3.32 Å]", "Ga": "4 F (2 at 2.07 and 2 at 2.41 Å, the nearest two 92° apart) [GaF₄, all to one side, with angles of 80, 92 and 152°]", "Cr": "6 F (2 at 1.89, 2 at 1.92 and 2 at 1.96 Å) [CrF₆ octahedron, angles 87 to 94°]", "F1": "1 Cr at 1.92 Å, 1 Ga at 2.41 Å (Cr–F–Ga 164°) and 3 Tl (1 at 2.98 and 2 at 3.05 Å)", "F2": "1 Cr at 1.89 Å and 2 Tl at 2.66 Å", "F3": "1 Cr at 1.96 Å, 1 Ga at 2.07 Å (Cr–F–Ga 179°) and 2 Tl at 3.12 Å"}, "shortest_distances_of_other_pairs_Å": {"Tl–Ga": 3.66, "Tl–Cr": 3.67}, "lowest_mixture_of_other_formulas": [{"formula": "TlCrF4", "space_group": "C2/c", "share_of_atoms": 0.6, "formation_energy_eV_per_atom": -2.726, "structure_is_by_analogy": true}, {"formula": "TlGaF4", "space_group": "C2/c", "share_of_atoms": 0.3, "formation_energy_eV_per_atom": -2.65, "structure_is_by_analogy": true}, {"formula": "Ga", "share_of_atoms": 0.05}, {"formula": "Tl", "share_of_atoms": 0.05}], "energy_above_that_mixture_meV_per_atom": 79}, "notes_on_the_results": {"notes": ["Another state ties with parallel spins, which are shown by convention.", "The lowest orders that were compared lie within 1 meV per magnetic atom of each other, so in this method the crystal would order only below about 10 K, if at all, unless other pairs of spins couple more strongly.", "The crystal's relaxation moved far from the starting structure.", "Through its 7 F, Tl shares a face with 1 Cr, edges with 4 Tl, 2 Ga and 2 Cr, and corners with 2 Tl and 1 Ga. Through its 4 F, Ga shares edges with 4 Tl, and corners with 2 Tl and 4 Cr. Through its 6 F, Cr shares faces with 2 Tl, edges with 4 Tl, and corners with 4 Ga.", "The strongest bonds, judged by their lengths, form layers, and the shortest contact between those is Ga–F at 3.21 Å.", "The magnetic order is undecided, since the lowest states are too close to rank with confidence.", "The gap depends on the order: in r²SCAN+U and on the same k-points, another state, with opposed spins and no net moment, has a gap that is 0.11 eV wider.", "Occupations of the d shells' natural orbitals, out of 1 for each spin, with U = 1 eV on Cr: Cr, majority 0.98 × 3, 0.25 × 2 and minority 0.20 × 2, 0.09 × 2, 0.08.", "The band gap is indirect, from a point near k = (0, 0.25, 0.17) to a point near k = (0.22, 0, 0.26). Both edges of the gap belong to the majority spin. The least direct gap within one spin lies at a point near k = (0.15, 0, 0.27). Here k is in the reciprocal axes of the conventional cell."]}, "run_times": {"relaxation_and_ground_state": ["The learned potential PET-OMat, first guess at the structure, which DFT may not use (20 atoms): 8 s on 4 vCPUs (AMD EPYC).", "Our DFT code, r²SCAN+U single point, 8 runs: from 7 s (20 atoms, 24 k-points, light settings) to 17 s (40 atoms, 12 k-points, spin-polarised, light settings) on 4 vCPUs, summing to 1.7 min.", "Our DFT code, r²SCAN+U single point, 11 runs (spin-polarised, light settings): from 10 s (40 atoms, 12 k-points) to 60 s (40 atoms, 36 k-points) on 16 vCPUs (Intel Xeon), summing to 3.8 min.", "Our DFT code, r²SCAN+U relaxation, 4 runs (spin-polarised): from 13 s (20 atoms, 36 k-points, 2 steps) to 33 s (40 atoms, 60 k-points, 2 steps) on 16 vCPUs (Intel Xeon), summing to 95 s.", "Our DFT code, r²SCAN+U single point with band energies, 3 runs (20 atoms, spin-polarised): from 12 s (24 k-points, bands at 17 k-points) to 57 s (120 k-points, bands at 21 k-points) on 16 vCPUs (Intel Xeon), summing to 89 s.", "Our DFT code, r²SCAN+U+SOC single point with band energies, 2 runs (20 atoms, 24 k-points): 27 s (with a search for the band edges over many further k-points) and 37 s (bands at 17 k-points) on 16 vCPUs (Intel Xeon).", "Together these used 2.2 vCPU-hours."]}}